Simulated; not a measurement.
{"formula": "CeOBr2", "space_group": "P2_1/m", "property": "refractive index and optical absorption", "method": {"name": "r²SCAN+rVV10 by independent particles, moved to HSE06's gap, without excitons, local fields, phonons or spin–orbit coupling", "program": "dft", "known_error": "In our tests on 54 crystals with direct gaps over 1.2 eV, it missed the refractive index measured below the gap by 3% on average, while Abbe numbers were about a quarter too high, and absorption near the edge was often only half the measured."}, "notes": ["Local fields would lower the index and the absorption most for light polarised perpendicular to its layers. In our tests on four layered semiconductors, that index less the one within the layers was 0.2 to 0.6 too high, so a large birefringence may be half the real one, and a small one many times too small or of the wrong sign. r²SCAN+rVV10 misplaces the f levels of Ce, so the transitions from or to them are unreliable.", "The onsets share the error of HSE06's gap. In our three tests on gaps that end in an empty f level, HSE06 without spin–orbit coupling lay 0 to 1.1 eV above the measured optical gap.", "Coordinates of k are in the reciprocal axes of the conventional cell.", "The remaining notes are on the crystal's structure and ground state.", "The gap of a halide in r²SCAN+rVV10 is typically 25 to 35% too narrow, by our tests."], "caution": "Some of these results are doubtful; see the notes after them.", "values": {"refractive_index_at_long_wavelengths": 2.4, "electronic_permittivity": 5.75, "refractive_index_at_589_nm": 3.01, "refractive_index_at_589_nm_by_polarisation": {"at 5° from c": 2.79, "nearly perpendicular to the bc plane": 3.07, "along b": 3.14}, "birefringence_at_long_wavelengths": 0.198, "birefringence_at_589_nm": 0.342, "abbe_number": null, "onset_of_direct_absorption_at_1_per_μm_eV": 2.24, "onset_above_band_gap_eV": 0.02, "onset_of_direct_absorption_at_10_per_μm_eV": 2.31, "direct_absorption_at_589_nm_per_μm": 0, "efficiency_of_an_ideal_solar_cell_0.5_μm_thick_by_direct_absorption_percent": 17.4}, "structure": {"cell": {"a": 6.763, "b": 3.8, "c": 8.536, "beta": 115.84}, "sites": [["Ce", "2e", 0.1309, 0.25, 0.3927], ["O", "2e", 0.8571, 0.25, 0.4728], ["Br", "2e", 0.1578, 0.25, 0.8759], ["Br", "2e", 0.5819, 0.25, 0.7026]], "relaxed_in": "r²SCAN+rVV10", "starting_structure": "a guess, made by putting other elements into another crystal's structure, and relaxing or resizing it with learned potentials"}, "ground_state": {"method": "r²SCAN+rVV10", "program": "dft", "energy_above_hull_meV_per_atom": 0, "magnetic_order": "none"}, "notes_on_the_results": {"notes": ["Every transition is moved up by 0.90 eV, which makes the least direct gap 2.24 eV, as in HSE06. That is also its band gap, to within 0.02 eV.", "The transition across r²SCAN+rVV10's least direct gap, at a point near k = (0, 0.26, 0), is weak: its Kane energy 2|p|²/m is 0.06 eV, as a mean over polarisations. That is summed over the 2 transitions within about 0.03 eV of the lowest. No transition at that point up to 3.0 eV higher has a mean Kane energy of 1 eV. But absorption is strong just above that gap, so the transition across the least direct gap doesn't describe the edge.", "The polarisations' onsets lie close together: their spread, from where one reaches 1 per μm to where all do, is 0.01 eV.", "Up to 9 eV, the mean ε₂, smoothed by 0.1 eV, has peaks of 7.5 at 2.6 eV and 5.1 at 8.3 eV.", "The mean index rises by 0.2762 from 656 to 486 nm, for an Abbe number of 7.3, which doesn't count, since the crystal absorbs at or near those wavelengths.", "Sunlight (AM1.5G) offers 10.2 mA/cm² above the band gap of 2.22 eV, of which a film 500 nm thick on a mirror, with no reflection at its front, absorbs 9.8. With only the radiative loss of a perfect absorber with that gap, a film's efficiency would be 17.4%.", "Spin–orbit coupling, which is left out, narrows the least direct gap by 0.26 eV, and may move the onsets by as much. The absorption at 589 nm could then be much stronger.", "The remaining notes are on the crystal's structure and ground state.", "The crystal's relaxation moved far from the starting structure."]}, "run_times": {"this_property": ["HSE06 single point with band energies (8 atoms, 96 k-points, bands at 8 k-points): 2.4 min on 16 vCPUs (AMD EPYC).", "r²SCAN+rVV10 single point with independent-particle optics (8 atoms, 96 k-points, 48-point k-mesh for the optics, 93 bands, k·p interpolation between the k-points): 32 s on 4 vCPUs (AMD EPYC).", "r²SCAN+rVV10 single point with independent-particle optics (8 atoms, 96 k-points, 1 k-point for the optics, 37 empty bands): 23 s on 4 vCPUs (AMD EPYC).", "Together these used 42 vCPU-minutes."]}}